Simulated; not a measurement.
{"formula": "Sr6SeS5", "space_group": "C2/m", "property": "point defect", "of": {"defect": "F on S's site", "site": ["S", "4h", 0, 0.1659, 0.5]}, "method": {"name": "HSE06 supercell at one k-point, with the atoms held where r²SCAN+rVV10 left them after a search in PBEsol, and corrected for its size", "program": "VASP 6.6.1, with our DFT code for the band gap and the permittivities, and pydefect 0.10.1 for the correction"}, "notes": ["Only the nearest neighbours are listed, so longer bonds may be left out.", "The remaining notes are on the crystal's structure and ground state.", "The gap in r²SCAN+rVV10 is typically 20 to 30% too narrow, by our tests."], "caution": "Some of these results are doubtful; see the notes after them.", "values": {"host_band_gap_eV": 3.35, "stable_charges": [1, 0], "transition_levels": [{"charges": "+1/0", "above_valence_band_eV": 3.3, "below_conduction_band_eV": 0.05, "kind": "shallow donor"}]}, "structure": {"cell": {"a": 7.416, "b": 12.844, "c": 7.414, "beta": 109.48}, "sites": [["Sr", "4i", 0.2543, 0, 0.7466], ["Sr", "8j", 0.2464, 0.3306, 0.7477], ["Se", "2a", 0, 0, 0], ["S", "2d", 0, 0.5, 0.5], ["S", "4g", 0, 0.3333, 0], ["S", "4h", 0, 0.1659, 0.5]], "relaxed_in": "r²SCAN+rVV10", "starting_structure": "a calculated one from the Alexandria database"}, "ground_state": {"method": "r²SCAN+rVV10", "program": "our DFT code", "energy_above_hull_meV_per_atom": 4, "magnetic_order": "none"}, "notes_on_the_results": {"notes": ["Charges from +1 to −1 were calculated, in a supercell of 48 atoms whose images lie 11.3 Å apart. There, at one mean-value k-point, away from Γ, VASP relaxed 14 defect structures with PBEsol, and then, with r²SCAN+rVV10, the best at each charge that the defect held. A relaxation stops, often at its first step in the second functional, once it is predicted to gain under 4 meV more in the first or 8 meV in the second, and that gain is counted. One that runs out of steps may have up to 50 meV left. The size correction (after Kumagai and Oba) uses a static permittivity of 10.3. Of three sites it is on the one that is lowest at a charge of +1, by 0.11 and 0.11 eV in PBEsol. Its other charges were started only there, and on another site its levels may differ.", "VASP then ran HSE06 on three of the defect's structures and on the perfect cell, with the atoms held. Those are the states that were stable in r²SCAN or might become so, and the hybrid hasn't tested any other charge. The valence-band top is the perfect cell's highest level, moved by r²SCAN's step from its k-point to the true top, and the gap of 3.4 eV is HSE06's by our DFT code.", "As the Fermi level rises through the gap, the defect's charge goes from +1 to 0. (+1/0) is shallow: no deeper state of its electron was found, and a hydrogen-like model with a calculated band mass of 0.41 free-electron masses binds it by roughly 0.052 eV. No negative state was found to be stable in the gap (though the crossing (+1/−1) lies only 0.20 eV inside the conduction band).", "Counting from the valence-band top, the study from r²SCAN+rVV10's energies, in the same gap, has (+1/0) at 3.24 eV.", "At a charge of +1, it has 3 Sr at 2.60 to 2.68 Å, where S had 6 Sr at 2.99 to 3.04 Å (of which 3 Sr are now 3.58 to 3.62 Å away), and lies 0.6 Å off the site.", "At a charge of −1 the extra electrons spread widely from each of the search's usual starting structures that settled in PBEsol, whose conduction band lies too low. So four distorted starting structures were relaxed again at a k-point where that band lies 0.40 eV higher. The lowest structure that kept those electrons localised was relaxed in r²SCAN+rVV10 at the usual k-point, and kept them there too.", "A shallow level's depth isn't the hybrid's own, since the model takes its mass and permittivity from the study in r²SCAN. HSE06 often makes so wide a gap too narrow, by a few tenths of an eV or, in the widest, by over 2 eV, so levels may lie further from one edge or both than is given, and one just inside the true gap may be missed."], "on_the_method": {"known_error": "Twenty donors' levels were 0.13 eV from measured ones on average, but the eight deeper than 0.1 eV were 0.3 off and the worst 1.2."}}, "run_times": {"this_property": ["Our DFT code, r²SCAN single point, 2 runs (12 atoms): 9 s (3×3×3 k-mesh) and 21 s (5×5×5 k-mesh) on 4 vCPUs (AMD EPYC).", "Our DFT code, r²SCAN single point with band energies (12 atoms, 3×3×3 k-mesh, bands at 77 k-points): 9 s on 16 vCPUs (AMD EPYC).", "Our DFT code, r²SCAN single point with band energies, 2 runs (12 atoms, 3×3×3 k-mesh): 11 s (bands at 17 k-points) and 13 s (bands at 18 k-points) on 4 vCPUs (AMD EPYC).", "Our DFT code, HSE06 single point with band energies, 2 runs (12 atoms, 3×3×3 k-mesh): 45 s (bands at 3 k-points) and 54 s (bands at 1 k-point) on 16 vCPUs (AMD EPYC).", "Our DFT code, r²SCAN single point with band energies (12 atoms, 4×4×4 k-mesh, bands at 4 k-points): 11 s on 4 vCPUs (AMD EPYC).", "Our DFT code, r²SCAN DFPT Γ-point phonons, permittivity and Born charges with their ground state (12 atoms, 3×3×3 k-mesh, further k-points of its own for the field's response): 36 s on 16 vCPUs (AMD EPYC).", "pydefect, finite-size charge corrections, 15 runs: 2 s each on 4 vCPUs, summing to 30 s.", "Its runs, timed or not, include those on the perfect crystal, and the semilocal search for the defect's structures."]}}